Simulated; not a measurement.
{"formula": "AgInO2", "space_group": "R-3m", "property": "relaxed structure and ground state", "method": {"name": "PBE0", "program": "dft", "in_general": "The crystal is relaxed with density functional theory in a plane-wave PAW code, using PBE0, a hybrid functional with a quarter of exact exchange, with spin. DFT starts from a learned potential's guess (PET-MAD or PET-OMat) where that lies near the starting structure, and from the starting structure too where the guess goes far. A few collinear magnetic orders are tried wherever a moment survives, and the relaxation keeps the starting symmetry unless such an order lowers it. All this is at 0 K, for perfectly ordered crystals, without zero-point energy, spin–orbit coupling, a Hubbard U or long-range dispersion forces. Here r²SCAN relaxes each crystal first and searches its magnetic orders. PBE0 then relaxes it again on a coarser k-mesh, and its energy is corrected to the usual mesh by the change that r²SCAN shows between the two. In HSE06, where we tested it, that leaves an error of about 2 meV per atom in an insulator, and up to 20 in a metal. Where both functionals give a crystal no moments and a gap of over 0.15 eV, and r²SCAN shows that the coarser mesh displaces its structure, that is corrected in the same way."}, "structure": {"cell": {"a": 3.294, "c": 18.886}, "sites": [["Ag", "3a", 0, 0, 0], ["In", "3b", 0, 0, 0.5], ["O", "6c", 0, 0, 0.1103]], "relaxed_in": "PBE0", "starting_structure": "a measured one from the Crystallography Open Database", "before_relaxation": {"space_group": "R-3m", "cell": {"a": 3.277, "c": 18.878}, "sites": [["Ag", "3a", 0, 0, 0], ["In", "3b", 0, 0, 0.5], ["O", "6c", 0, 0, 0.11]]}}, "values": {"volume_Å3_per_atom": 14.79, "density_g_per_cm3": 7.15, "formation_energy_eV_per_atom": -1.095, "band_gap_eV": 2.34, "least_direct_gap_eV": 3.26, "magnetic_order": "none"}, "measured": ["Measured at an unlisted temperature: a = 3.277 Å and c = 18.878 Å (Köhler and Jansen, Journal of Solid State Chemistry, 1987; COD 1509397). The relaxed volume is 1.1% larger. In the measured cell, the relaxed fractional coordinates put every atom within 0.01 Å of its measured place."], "notes_on_the_results": {"notes": ["Relaxed AgInO₂: space group R-3m, 4 atoms in the primitive cell, 14.79 Å³ per atom, 7.15 g/cm³", "Neighbours: Ag has 2 O at 2.08 Å (180° apart). In has 6 O at 2.18 Å [InO₆ octahedron, angles 82 to 98°]. O has 1 Ag at 2.08 Å and 3 In at 2.18 Å. The shortest Ag–Ag distance is 3.29 Å, In–In 3.29 Å and Ag–In 3.68 Å.", "Formation energy: −1.095 eV per atom, from fcc Ag (space group Fm-3m), tetragonal In (space group I4/mmm) and O₂ molecules.", "Magnetism: no moments. No lower state with moments came from a search in r²SCAN, or from a start with high spins in PBE0.", "r²SCAN had relaxed the crystal to 14.75 Å³ per atom.", "Band gap (PBE0): 2.34 eV, indirect, from a point near k = (0.14, 0.43, 1) to Γ. The least direct gap is 3.26 eV, at Γ. On this structure r²SCAN's gap is 0.74 eV, and its least direct gap is 1.52 eV. Here k is in the reciprocal axes of the conventional cell."]}, "run_times": {"this_calculation": ["r²SCAN single point, 7 runs: from 3 s (4 atoms, 196 k-points, spin-polarised) to 10 s (8 atoms, 128 k-points, spin-polarised, light settings) on 4 vCPUs (AMD EPYC), summing to 33 s.", "r²SCAN relaxation (4 atoms, 432 k-points, 5 steps): 5 s on 4 vCPUs (AMD EPYC).", "PBE0 single point, 3 runs (4 atoms): from 7 s (196 k-points) to 13 s (196 k-points, spin-polarised) on 16 vCPUs (AMD EPYC), summing to 29 s.", "PBE0 single point, 2 runs (4 atoms, 196 k-points): 11 s and 60 s (spin-polarised) on 16 vCPUs (AMD EPYC).", "PBEsol+U single point (4 atoms, 49 k-points, spin-polarised): 3 s on 4 vCPUs (Intel Xeon).", "PBE0 relaxation (4 atoms, 196 k-points, 5 steps): 21 s on 16 vCPUs (AMD EPYC).", "r²SCAN single point with band energies, 2 runs (4 atoms, 400 k-points): 3 s (bands at 33 k-points) and 4 s (bands at 214 k-points) on 4 vCPUs (AMD EPYC).", "PBE0 single point with band energies (4 atoms, 256 k-points, bands at 3 k-points): 8 s on 16 vCPUs (AMD EPYC).", "Together these used 38 vCPU-minutes."]}}